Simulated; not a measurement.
{"formula": "C18H18N8Pd", "space_group": "P-1", "property": "refractive index and optical absorption", "method": {"name": "r²SCAN+rVV10 by independent particles, moved to HSE06's gap, without excitons, local fields, phonons or spin–orbit coupling", "program": "dft", "known_error": "In our tests on three crystals of molecules or rare-gas atoms the refractive index was 6 to 9% too high, partly because their relaxed cells are denser than the measured ones."}, "notes": ["The onsets rest on HSE06's gap, which is too narrow in such crystals, and leave out excitons, which lower a real edge and so take back much of that error, or reverse it. In our two tests, that gap lay 0.3 and 0.4 eV above the measured edge of absorption.", "Coordinates of k are in the reciprocal axes of the conventional cell.", "The remaining notes are on the crystal's structure and ground state.", "In a crystal of molecules, the gap in r²SCAN+rVV10 was typically 35 to 45% narrower than by G₀W₀ in our tests."], "values": {"refractive_index_at_long_wavelengths": 1.9, "electronic_permittivity": 3.61, "refractive_index_at_589_nm": 1.98, "refractive_index_at_589_nm_by_polarisation": {"at 33° from b": 1.58, "at 26° from c": 2.05, "at 53° from a": 2.25}, "birefringence_at_long_wavelengths": 0.552, "birefringence_at_589_nm": 0.662, "abbe_number": 13, "onset_of_direct_absorption_at_1_per_μm_eV": 3.27, "onset_above_band_gap_eV": 0.0, "onset_of_direct_absorption_at_10_per_μm_eV": 3.36, "direct_absorption_at_589_nm_per_μm": 0, "efficiency_of_an_ideal_solar_cell_0.5_μm_thick_by_direct_absorption_percent": 2.3}, "structure": {"cell": {"a": 4.541, "b": 9.453, "c": 10.408, "alpha": 69.39, "beta": 87.15, "gamma": 78.13}, "sites": [["Pd", "1a", 0, 0, 0], ["C", "2i", 0.0051, 0.1467, 0.566], ["C", "2i", 0.0424, 0.3471, 0.1706], ["C", "2i", 0.0619, 0.0747, 0.7065], ["C", "2i", 0.1207, 0.474, 0.2138], ["C", "2i", 0.2496, 0.7378, 0.4785], ["C", "2i", 0.3128, 0.2287, 0.1688], ["C", "2i", 0.3111, 0.9509, 0.7702], ["C", "2i", 0.3686, 0.7716, 0.2444], ["C", "2i", 0.4388, 0.6964, 0.383], ["N", "2i", 0.1233, 0.8827, 0.201], ["N", "2i", 0.3239, 0.8954, 0.9083], ["N", "2i", 0.4358, 0.2201, 0.051], ["N", "2i", 0.463, 0.1246, 0.2831], ["H", "2i", 0.0639, 0.6043, 0.9314], ["H", "2i", 0.0756, 0.4337, 0.7963], ["H", "2i", 0.1203, 0.7094, 0.7597], ["H", "2i", 0.1608, 0.1118, 0.4949], ["H", "2i", 0.2037, 0.4275, 0.3204], ["H", "2i", 0.2955, 0.5256, 0.1492], ["H", "2i", 0.3027, 0.6814, 0.5872], ["H", "2i", 0.3586, 0.3921, 0.5856], ["H", "2i", 0.5066, 0.7452, 0.1643]], "relaxed_in": "r²SCAN+rVV10", "starting_structure": "a measured one from the Crystallography Open Database"}, "ground_state": {"method": "r²SCAN+rVV10", "program": "dft", "energy_above_hull_meV_per_atom": 184, "magnetic_order": "none"}, "notes_on_the_results": {"notes": ["Every transition is moved up by 0.83 eV, which makes the least direct gap 3.27 eV, as in HSE06. That is also its band gap.", "The transition across r²SCAN+rVV10's least direct gap, at the zone-boundary point k = (0.5, 0, −0.5), is weak: its Kane energy 2|p|²/m is 0.43 eV, as a mean over polarisations. The first transition at that point whose mean Kane energy is 1 eV or more lies 0.89 eV higher. But absorption is strong just above that gap, so the transition across the least direct gap doesn't describe the edge.", "Some polarisation reaches 1 per μm at 3.27 eV, and at 3.94 eV all of them do, a spread of 0.66 eV. The first polarisation lies at 49° from a and the last at 21° from c, 75° apart.", "Up to 10 eV, the mean ε₂, smoothed by 0.1 eV, has 5 peaks, of which the lowest in energy and the most prominent are 1.2 at 3.5 eV, 5.4 at 4.6 eV, 3.5 at 6.0 eV and 4.5 at 6.7 eV.", "The remaining notes are on the crystal's structure and ground state.", "Its volume ends 6% smaller than in the measured structure from which it began. The calculation leaves out thermal and zero-point expansion."]}, "run_times": {"this_property": ["HSE06 single point with band energies (45 atoms, 30 k-points, bands at 7 k-points): 25 s on 32 vCPUs (AMD EPYC).", "r²SCAN+rVV10 single point with independent-particle optics (45 atoms, 48 k-points, 183 bands, k·p interpolation between the k-points): 36 s on 16 vCPUs (AMD EPYC).", "r²SCAN+rVV10 single point with independent-particle optics (45 atoms, 48 k-points, 1 k-point for the optics, 63 empty bands): 24 s on 16 vCPUs (AMD EPYC).", "Together these used 29 vCPU-minutes."]}}